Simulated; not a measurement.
{"series": "dissociative adsorption, as the top layers change (reaction: PH₃(g) → PH₂* + H*; crystal: Ge; face: (001)-2×1; cover of the other sites: none; site: the two atoms of one dimer)", "what_changes": "the top layers", "about": "These values are gathered from the members' own records, and the series may have further members that aren't given here. A pair of members is compared in the methods that have both. The methods disagree on it if two put it in opposite orders, each by more than any stated margin, and it's otherwise too close to tell if one is within that margin. Signs are counted likewise. A percentage is null where the mean size is within the margin. Agreement between methods doesn't show that they're right.", "quantities": [{"quantity": "the barrier from the lowest earlier minimum on the surface to the saddle, in eV", "methods_and_checks": ["Plane-wave PAW DFT on slabs in the DFT code, with no zero-point terms. A learned potential proposed the structures, r²SCAN+rVV10 converged them, and any other method is a single point on those. This sort of step missed our check against measurements. Against 3 measured activation energies of hydrides' and HCl's sticking on Si(001) and Ge(001), with zero-point terms added and the lowest of our mechanisms for each, r²SCAN+rVV10 was off by 0.33 eV on average (98% of their mean size), and too low in each. On the same structures the error was 0.26 eV (77%) in HSE06-D3(BJ), 0.21 eV (62%) in rev-vdW-DF2, 0.19 eV (57%) in RPBE. An apparent activation energy of sticking is only a rough measure of the saddle's energy from the gas. RPBE has no dispersion term, so can put a state that dispersion binds, as it does a large adsorbed molecule, far too high. The methods' agreement is therefore also counted without it."], "members": [{"member": "the crystal's own, at the two atoms of one dimer (bare Ge and bare Ge)", "r²SCAN+rVV10": 0.85, "HSE06-D3(BJ)": 0.97, "rev-vdW-DF2": 0.88, "RPBE": 0.87}, {"member": "with its top layer of Si, at the two atoms of one dimer (bare Si and bare Si)", "r²SCAN+rVV10": 0.65, "HSE06-D3(BJ)": 0.72, "rev-vdW-DF2": 0.64, "RPBE": 0.63}], "agreement": {"margin": 0.03, "all methods but RPBE": {"on_each_member's_sign": {"agree": 2, "disagree": 0}, "on_each_pair's_order": {"agree": 1, "disagree": 0}}, "all methods": {"on_each_member's_sign": {"agree": 2, "disagree": 0}, "on_each_pair's_order": {"agree": 1, "disagree": 0}}, "HSE06-D3(BJ) against r²SCAN+rVV10": {"on_each_member's_sign": {"agree": 2, "disagree": 0}, "on_each_pair's_order": {"agree": 1, "disagree": 0}, "mean_difference": 0.095, "mean_absolute_difference_as_percent_of_the_mean_size": 12.7, "mean_absolute_difference_in_changes_between_members_as_percent_of_their_mean_size": 25.0}, "rev-vdW-DF2 against r²SCAN+rVV10": {"on_each_member's_sign": {"agree": 2, "disagree": 0}, "on_each_pair's_order": {"agree": 1, "disagree": 0}, "mean_difference": 0.01, "mean_absolute_difference_as_percent_of_the_mean_size": 2.7, "mean_absolute_difference_in_changes_between_members_as_percent_of_their_mean_size": 20.0}, "RPBE against r²SCAN+rVV10": {"on_each_member's_sign": {"agree": 2, "disagree": 0}, "on_each_pair's_order": {"agree": 1, "disagree": 0}, "mean_difference": 0.0, "mean_absolute_difference_as_percent_of_the_mean_size": 2.7, "mean_absolute_difference_in_changes_between_members_as_percent_of_their_mean_size": 20.0}}}, {"quantity": "the largest rise on the whole way from the reactants to the products, any desorption included, in eV", "methods_and_checks": ["Plane-wave PAW DFT on slabs in the DFT code, with no zero-point terms. A learned potential proposed the structures, r²SCAN+rVV10 converged them, and any other method is a single point on those. This sort of step missed our check against measurements. Against 3 measured activation energies of hydrides' and HCl's sticking on Si(001) and Ge(001), with zero-point terms added and the lowest of our mechanisms for each, r²SCAN+rVV10 was off by 0.33 eV on average (98% of their mean size), and too low in each. On the same structures the error was 0.26 eV (77%) in HSE06-D3(BJ), 0.21 eV (62%) in rev-vdW-DF2, 0.19 eV (57%) in RPBE. An apparent activation energy of sticking is only a rough measure of the saddle's energy from the gas. RPBE has no dispersion term, so can put a state that dispersion binds, as it does a large adsorbed molecule, far too high. The methods' agreement is therefore also counted without it."], "members": [{"member": "the crystal's own, at the two atoms of one dimer (bare Ge and bare Ge)", "r²SCAN+rVV10": 0.85, "HSE06-D3(BJ)": 0.97, "rev-vdW-DF2": 0.88, "RPBE": 0.87}, {"member": "with its top layer of Si, at the two atoms of one dimer (bare Si and bare Si)", "r²SCAN+rVV10": 0.65, "HSE06-D3(BJ)": 0.72, "rev-vdW-DF2": 0.64, "RPBE": 0.63}], "agreement": {"margin": 0.03, "all methods but RPBE": {"on_each_member's_sign": {"agree": 2, "disagree": 0}, "on_each_pair's_order": {"agree": 1, "disagree": 0}}, "all methods": {"on_each_member's_sign": {"agree": 2, "disagree": 0}, "on_each_pair's_order": {"agree": 1, "disagree": 0}}, "HSE06-D3(BJ) against r²SCAN+rVV10": {"on_each_member's_sign": {"agree": 2, "disagree": 0}, "on_each_pair's_order": {"agree": 1, "disagree": 0}, "mean_difference": 0.095, "mean_absolute_difference_as_percent_of_the_mean_size": 12.7, "mean_absolute_difference_in_changes_between_members_as_percent_of_their_mean_size": 25.0}, "rev-vdW-DF2 against r²SCAN+rVV10": {"on_each_member's_sign": {"agree": 2, "disagree": 0}, "on_each_pair's_order": {"agree": 1, "disagree": 0}, "mean_difference": 0.01, "mean_absolute_difference_as_percent_of_the_mean_size": 2.7, "mean_absolute_difference_in_changes_between_members_as_percent_of_their_mean_size": 20.0}, "RPBE against r²SCAN+rVV10": {"on_each_member's_sign": {"agree": 2, "disagree": 0}, "on_each_pair's_order": {"agree": 1, "disagree": 0}, "mean_difference": 0.0, "mean_absolute_difference_as_percent_of_the_mean_size": 2.7, "mean_absolute_difference_in_changes_between_members_as_percent_of_their_mean_size": 20.0}}}, {"quantity": "the saddle's energy from the gas, in eV", "methods_and_checks": ["Plane-wave PAW DFT on slabs in the DFT code, with no zero-point terms. A learned potential proposed the structures, r²SCAN+rVV10 converged them, and any other method is a single point on those. This sort of step missed our check against measurements. Against 3 measured activation energies of hydrides' and HCl's sticking on Si(001) and Ge(001), with zero-point terms added and the lowest of our mechanisms for each, r²SCAN+rVV10 was off by 0.33 eV on average (98% of their mean size), and too low in each. On the same structures the error was 0.26 eV (77%) in HSE06-D3(BJ), 0.21 eV (62%) in rev-vdW-DF2, 0.19 eV (57%) in RPBE. An apparent activation energy of sticking is only a rough measure of the saddle's energy from the gas. RPBE has no dispersion term, so can put a state that dispersion binds, as it does a large adsorbed molecule, far too high. The methods' agreement is therefore also counted without it."], "members": [{"member": "the crystal's own, at the two atoms of one dimer (bare Ge and bare Ge)", "r²SCAN+rVV10": -0.19, "HSE06-D3(BJ)": -0.16, "rev-vdW-DF2": 0.06, "RPBE": 0.47}, {"member": "with its top layer of Si, at the two atoms of one dimer (bare Si and bare Si)", "r²SCAN+rVV10": -0.62, "HSE06-D3(BJ)": -0.65, "rev-vdW-DF2": -0.42, "RPBE": -0.05}], "agreement": {"margin": 0.03, "all methods but RPBE": {"on_each_member's_sign": {"agree": 1, "disagree": 1}, "on_each_pair's_order": {"agree": 1, "disagree": 0}}, "all methods": {"on_each_member's_sign": {"agree": 1, "disagree": 1}, "on_each_pair's_order": {"agree": 1, "disagree": 0}}, "HSE06-D3(BJ) against r²SCAN+rVV10": {"on_each_member's_sign": {"agree": 2, "disagree": 0}, "on_each_pair's_order": {"agree": 1, "disagree": 0}, "mean_difference": 0.0, "mean_absolute_difference_as_percent_of_the_mean_size": 7.4, "mean_absolute_difference_in_changes_between_members_as_percent_of_their_mean_size": 14.0}, "rev-vdW-DF2 against r²SCAN+rVV10": {"on_each_member's_sign": {"agree": 1, "disagree": 1}, "on_each_pair's_order": {"agree": 1, "disagree": 0}, "mean_difference": 0.225, "mean_absolute_difference_as_percent_of_the_mean_size": 55.6, "mean_absolute_difference_in_changes_between_members_as_percent_of_their_mean_size": 11.6}, "RPBE against r²SCAN+rVV10": {"on_each_member's_sign": {"agree": 1, "disagree": 1}, "on_each_pair's_order": {"agree": 1, "disagree": 0}, "mean_difference": 0.615, "mean_absolute_difference_as_percent_of_the_mean_size": 151.9, "mean_absolute_difference_in_changes_between_members_as_percent_of_their_mean_size": 20.9}}}, {"quantity": "the adsorption energy, in eV", "methods_and_checks": ["Plane-wave PAW DFT on slabs in the DFT code, with no zero-point terms. A learned potential proposed the structures, r²SCAN+rVV10 converged them, and any other method is a single point on those. This sort of step missed our check against measurements. Against 3 measured activation energies of hydrides' and HCl's sticking on Si(001) and Ge(001), with zero-point terms added and the lowest of our mechanisms for each, r²SCAN+rVV10 was off by 0.33 eV on average (98% of their mean size), and too low in each. On the same structures the error was 0.26 eV (77%) in HSE06-D3(BJ), 0.21 eV (62%) in rev-vdW-DF2, 0.19 eV (57%) in RPBE. An apparent activation energy of sticking is only a rough measure of the saddle's energy from the gas. RPBE has no dispersion term, so can put a state that dispersion binds, as it does a large adsorbed molecule, far too high. The methods' agreement is therefore also counted without it."], "members": [{"member": "the crystal's own, at the two atoms of one dimer (bare Ge and bare Ge)", "r²SCAN+rVV10": -1.04, "HSE06-D3(BJ)": -1.13, "rev-vdW-DF2": -0.83, "RPBE": -0.4}, {"member": "with its top layer of Si, at the two atoms of one dimer (bare Si and bare Si)", "r²SCAN+rVV10": -1.27, "HSE06-D3(BJ)": -1.37, "rev-vdW-DF2": -1.07, "RPBE": -0.67}], "agreement": {"margin": 0.03, "all methods but RPBE": {"on_each_member's_sign": {"agree": 2, "disagree": 0}, "on_each_pair's_order": {"agree": 1, "disagree": 0}}, "all methods": {"on_each_member's_sign": {"agree": 2, "disagree": 0}, "on_each_pair's_order": {"agree": 1, "disagree": 0}}, "HSE06-D3(BJ) against r²SCAN+rVV10": {"on_each_member's_sign": {"agree": 2, "disagree": 0}, "on_each_pair's_order": {"agree": 1, "disagree": 0}, "mean_difference": -0.095, "mean_absolute_difference_as_percent_of_the_mean_size": 8.2, "mean_absolute_difference_in_changes_between_members_as_percent_of_their_mean_size": 4.3}, "rev-vdW-DF2 against r²SCAN+rVV10": {"on_each_member's_sign": {"agree": 2, "disagree": 0}, "on_each_pair's_order": {"agree": 1, "disagree": 0}, "mean_difference": 0.205, "mean_absolute_difference_as_percent_of_the_mean_size": 17.7, "mean_absolute_difference_in_changes_between_members_as_percent_of_their_mean_size": 4.3}, "RPBE against r²SCAN+rVV10": {"on_each_member's_sign": {"agree": 2, "disagree": 0}, "on_each_pair's_order": {"agree": 1, "disagree": 0}, "mean_difference": 0.62, "mean_absolute_difference_as_percent_of_the_mean_size": 53.7, "mean_absolute_difference_in_changes_between_members_as_percent_of_their_mean_size": 17.4}}}, {"quantity": "the reaction energy, in eV", "methods_and_checks": ["Plane-wave PAW DFT on slabs in the DFT code, with no zero-point terms. A learned potential proposed the structures, r²SCAN+rVV10 converged them, and any other method is a single point on those. This sort of step missed our check against measurements. Against 3 measured activation energies of hydrides' and HCl's sticking on Si(001) and Ge(001), with zero-point terms added and the lowest of our mechanisms for each, r²SCAN+rVV10 was off by 0.33 eV on average (98% of their mean size), and too low in each. On the same structures the error was 0.26 eV (77%) in HSE06-D3(BJ), 0.21 eV (62%) in rev-vdW-DF2, 0.19 eV (57%) in RPBE. An apparent activation energy of sticking is only a rough measure of the saddle's energy from the gas. RPBE has no dispersion term, so can put a state that dispersion binds, as it does a large adsorbed molecule, far too high. The methods' agreement is therefore also counted without it."], "members": [{"member": "the crystal's own, at the two atoms of one dimer (bare Ge and bare Ge)", "r²SCAN+rVV10": -1.57, "HSE06-D3(BJ)": -1.61, "rev-vdW-DF2": -1.2, "RPBE": -0.84}, {"member": "with its top layer of Si, at the two atoms of one dimer (bare Si and bare Si)", "r²SCAN+rVV10": -2.41, "HSE06-D3(BJ)": -2.42, "rev-vdW-DF2": -2.08, "RPBE": -1.72}], "agreement": {"margin": 0.03, "all methods but RPBE": {"on_each_member's_sign": {"agree": 2, "disagree": 0}, "on_each_pair's_order": {"agree": 1, "disagree": 0}}, "all methods": {"on_each_member's_sign": {"agree": 2, "disagree": 0}, "on_each_pair's_order": {"agree": 1, "disagree": 0}}, "HSE06-D3(BJ) against r²SCAN+rVV10": {"on_each_member's_sign": {"agree": 2, "disagree": 0}, "on_each_pair's_order": {"agree": 1, "disagree": 0}, "mean_difference": -0.025, "mean_absolute_difference_as_percent_of_the_mean_size": 1.3, "mean_absolute_difference_in_changes_between_members_as_percent_of_their_mean_size": 3.6}, "rev-vdW-DF2 against r²SCAN+rVV10": {"on_each_member's_sign": {"agree": 2, "disagree": 0}, "on_each_pair's_order": {"agree": 1, "disagree": 0}, "mean_difference": 0.35, "mean_absolute_difference_as_percent_of_the_mean_size": 17.6, "mean_absolute_difference_in_changes_between_members_as_percent_of_their_mean_size": 4.8}, "RPBE against r²SCAN+rVV10": {"on_each_member's_sign": {"agree": 2, "disagree": 0}, "on_each_pair's_order": {"agree": 1, "disagree": 0}, "mean_difference": 0.71, "mean_absolute_difference_as_percent_of_the_mean_size": 35.7, "mean_absolute_difference_in_changes_between_members_as_percent_of_their_mean_size": 4.8}}}]}